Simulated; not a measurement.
{"formula": "SrCu2O4", "space_group": "I4_1/a", "property": "point defect", "of": {"defect": "Er on Sr's site"}, "method": {"name": "DD-RSH-CAM supercell at one k-point, with the atoms held where r²SCAN left them after a search in PBEsol, and corrected for its size, with the 4f electrons of Er held in the core, as many as Er³⁺ has", "program": "VASP 6.6.1, with our DFT code for the band gap and the permittivities, and pydefect 0.10.1 for the correction", "known_error": "This sort of defect wasn't checked systematically, but donors' levels deeper than 0.1 eV were 0.4 eV from measured ones on average, and anion vacancies' 0.2 eV; any level at which the 4f shell of Er gains or loses an electron is missing, and so is any charge that needs one."}, "notes": ["Charges from +1 to −1 were calculated, in a supercell of 70 atoms whose images lie 9.5 Å apart. There, at one mean-value k-point, away from Γ, VASP relaxed ten defect structures with PBEsol, and then, with r²SCAN, the best at each charge that the defect held. A relaxation stops, often at its first step in the second functional, once it is predicted to gain under 4 meV more in the first or 8 meV in the second, and that gain is counted. One that runs out of steps may have up to 50 meV left. The size correction (after Kumagai and Oba) uses a static permittivity of 9.6 to 14.7 by axis.", "The remaining notes are on the crystal's structure and ground state.", "In our tests on oxides and fluorides of Cu or Ag that is beyond divalent, the gap in r²SCAN was typically 45 to 65% narrower than HSE06's, which may itself be too wide."], "caution": "Some of these results are doubtful; see the notes after them.", "values": {"host_band_gap_eV": 3.09, "stable_charges": null, "transition_levels": null}, "structure": {"origin_choice": 2, "cell": {"a": 5.954, "c": 9.464}, "sites": [["Sr", "4a", 0, 0.25, 0.125], ["Cu", "8d", 0, 0, 0.5], ["O", "16f", 0.1426, 0.0103, 0.3283]], "relaxed_in": "r²SCAN", "starting_structure": "a calculated one, made by putting other elements into a structure from the Materials Project or the Crystallography Open Database and relaxing it with the learned potential PET-OMat"}, "ground_state": {"method": "r²SCAN", "program": "our DFT code", "energy_above_hull_meV_per_atom": 0, "magnetic_order": "none"}, "notes_on_the_results": {"notes": ["VASP then ran DD-RSH-CAM on two of the defect's structures and on the perfect cell, with the atoms held. Those are the states that were stable in r²SCAN or might become so, and the hybrid hasn't tested any other charge. The valence-band top is the perfect cell's highest level, moved by r²SCAN's step from its k-point to the true top, and the gap of 3.1 eV is DD-RSH-CAM's by our DFT code. DD-RSH-CAM's share of exact exchange falls from 100% at short range to 13% at long range, which is the inverse of the crystal's electronic permittivity, and is half way between at 0.4 Å. In our tests DD-RSH-CAM gives Cu₂O its measured gap, but makes those of CuCl, CuBr and CuI 0.5 to 0.8 eV too wide.", "The defect seems to be neutral at every Fermi level, with no level found in the gap. No positive state was found to be stable in the gap. No negative state was found to be stable in the gap (but no starting structure put a second electron into the first one's distortion).", "Counting from the valence-band top, the study from r²SCAN's energies, in HSE06's gap of 2.3 eV, has (+1/0) at 2.00 eV. That puts (+1/0) 0.32 eV below HSE06's conduction-band bottom. That study's energy at a charge of 0 isn't plain r²SCAN's, whose self-interaction tends to spread a carrier. The trapped electron's energy is taken from its orbital, as calculated in the same structure without that carrier. Not all of that study's levels are settled.", "At a charge of 0, with one unpaired electron, it has 8 O at 2.30 to 2.41 Å, where Sr had 8 O at 2.54 to 2.60 Å.", "At a charge of 0, DD-RSH-CAM leaves a force of 1.0 eV/Å, net of any in the perfect cell, on an atom, so that state might gain up to some tenths of an eV by relaxing. With self-interaction taken out, the study in r²SCAN traps an electron 0.32 eV from the conduction-band bottom, at a charge of 0. Methods can differ by half an eV or more on such a carrier, even on one structure.", "At a charge of 0 the host's own atoms have taken moments in the hybrid, which the runs without spin lack. That can make it far too stable, so these levels and energies can't be trusted. The 4f electrons of Er are held in the core, so any band edge, level or trapping that they would bring is left out. At a charge of −1 the extra electrons spread widely from each of the search's usual starting structures that settled in PBEsol, whose conduction band lies too low. So four distorted starting structures were relaxed again at a k-point where that band lies 0.07 eV higher. None gave a settled structure with those electrons localised in the gap. A DX centre isn't ruled out.", "In our runs such a defect very seldom keeps an odd electron at every Fermi level, so another stable charge and its level may well have been missed. Only the nearest neighbours are listed, so longer bonds may be left out."]}, "run_times": {"this_property": ["Our DFT code, r²SCAN DFPT permittivity and Born charges with their ground state (14 atoms, 128 k-points, further k-points of its own for the field's response): 12 s on 16 vCPUs (AMD EPYC).", "Our DFT code, RPA@r²SCAN dielectric matrix at one q-point with its ground state (14 atoms, 4 k-points, 700 empty bands, 150 eV screening cutoff): 9 s on 16 vCPUs (AMD EPYC).", "Our DFT code, DD-RSH-CAM single point (14 atoms, 5×5×5 k-mesh): 88 s on 16 vCPUs (Intel Xeon).", "Our DFT code, DD-RSH-CAM's screened stand-in single point with band energies (14 atoms, 5×5×5 k-mesh, bands at 1 k-point): 1.7 min on 16 vCPUs (Intel Xeon).", "Our DFT code, r²SCAN single point (14 atoms, 4×4×4 k-mesh): 5 s on 4 vCPUs (Intel Xeon 6975P-C).", "Our DFT code, HSE06 single point with band energies (14 atoms, 5×5×5 k-mesh, bands at 1 k-point): 53 s on 16 vCPUs (Intel Xeon).", "Our DFT code, r²SCAN single point with band energies (14 atoms, 5×5×5 k-mesh, bands at 4 k-points): 5 s on 4 vCPUs (AMD EPYC).", "Our DFT code, r²SCAN DFPT Γ-point phonons, permittivity and Born charges with their ground state (14 atoms, 128 k-points, further k-points of its own for the field's response): 48 s on 16 vCPUs (Intel Xeon).", "pydefect, finite-size charge corrections, 17 runs: 1 to 3 s each on 4 vCPUs (AMD EPYC), summing to 34 s.", "Its runs, timed or not, include those on the perfect crystal, and the semilocal search for the defect's structures."]}}